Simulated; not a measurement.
{"formula": "Ca2Pd4BiSb3", "space_group": "P-4m2", "property": "orbital make-up of the electronic states", "method": {"name": "r²SCAN, with Löwdin's projections of the states", "program": "our DFT code", "known_error": "In our tests on 61 crystals, our DFT code and VASP agreed within 0.05 eV on a centre and 1 point on a share nine times in ten, but another choice of orbitals often changes a share by 10 to 60% of itself, and typically moves a centre by 0.1 eV, or by 0.3 for an early metal's d and 0.7 for a metal's p."}, "notes": ["Our DFT code projects the states on free atoms' orbitals, made orthogonal by Löwdin's method, and our own script averages over energy, so counts and shares are approximate.", "A shell's centre is the mean energy of the middle 80% of its filled states, over all its element's atoms, and its marks are the means around their 10% and 90% points. Its count includes its share of the bonds, so a formally empty shell has one too.", "Energies are from the Fermi level, and states are counted down to −12 eV, or −17 for Bi 6s, Bi 6p, Sb 5s and Sb 5p. A shell may have gaps between its marks, so its centre is a mean and needn't be a level. Weight in a distant band can pull a mark far out, and the centre too.", "Densities of states are of both spins, and are converged to about 5%, except beside narrow peaks and in dips. Those at the Fermi level are averaged over about 0.1 eV, so beside a steep edge they take in its tail.", "The rest of the states lies in shells that aren't named, such as most elements' outer s, or in no orbital, as between the atoms. Most metals' empty p shells aren't projected on, so their neighbours' counts and shares take in part of that weight.", "The empty d shell of Ca is projected on for the shares, and not for the counts.", "The d shell of Ca is wide enough to take in part of the neighbours' states, so its weight at the Fermi level can be too high.", "These states are calculated without spin–orbit coupling, which would split Bi 6p and Sb 5p."], "structure": {"cell": {"a": 4.585, "c": 11.007}, "sites": [["Ca", "2g", 0, 0.5, 0.2282], ["Pd", "1a", 0, 0, 0], ["Pd", "1b", 0.5, 0.5, 0], ["Pd", "2g", 0, 0.5, 0.6394], ["Bi", "1c", 0.5, 0.5, 0.5], ["Sb", "1d", 0, 0, 0.5], ["Sb", "2g", 0, 0.5, 0.8732]], "relaxed_in": "r²SCAN", "starting_structure": "a calculated one from the Alexandria database"}, "values": {"filled_shells": {"Pd 4d": {"electrons_per_atom": 9.4, "centre_eV": -3.29, "lower_mark_eV": -4.8, "upper_mark_eV": -1.7}, "Bi 6s": {"electrons_per_atom": 1.8, "centre_eV": -11.08, "lower_mark_eV": -12.7, "upper_mark_eV": -3.3}, "Bi 6p": {"electrons_per_atom": 3.3, "centre_eV": -3.54, "lower_mark_eV": null, "upper_mark_eV": -0.8}, "Sb 5s": {"electrons_per_atom": 1.7, "centre_eV": -9.77, "lower_mark_eV": -10.8, "upper_mark_eV": -4.1}, "Sb 5p": {"electrons_per_atom": 3.8, "centre_eV": -3.32, "lower_mark_eV": -5.4, "upper_mark_eV": -0.6}}, "states_at_the_fermi_level_per_eV_per_atom": 0.37, "mean_states_per_eV_per_atom_in_ranges_from_the_fermi_level": {"−1.5 to 0 eV": 0.56, "−0.3 to 0 eV": 0.45, "0 to 0.3 eV": 0.4, "0 to 1.5 eV": 0.33}, "shares_at_the_fermi_level_percent": {"Sb 5p": 37, "Pd 4d": 27, "Ca 3d": 14, "Bi 6p": 9, "Sb 5s": 4, "Bi 6s": 1, "the rest": 10}, "states_at_the_fermi_level_per_eV_per_atom_of_its_element": {"Ca 3d": 0.25, "Pd 4d": 0.25, "Bi 6s": 0.032, "Bi 6p": 0.31, "Sb 5s": 0.045, "Sb 5p": 0.45}}, "ground_state": {"method": "r²SCAN", "program": "our DFT code", "energy_above_hull_meV_per_atom": 44, "magnetic_order": "none"}, "notes_on_the_results": {"notes": ["Part of Bi 6p lies far down, among the s bands, which pull its lower mark down to −6.9 eV, so that isn't given as a value.", "Within 1.5 eV of the Fermi level the density of states, per eV and atom and averaged over about 0.1 eV, is highest (0.75) at −1.05 eV. Within 1.5 eV of the Fermi level it is lowest (0.19) at the upper end of that range."]}, "run_times": {"this_property": ["Our DFT code, r²SCAN single point with density of states, 2 runs (10 atoms, 256 k-points, 1,176-point k-mesh for the density of states): 41 to 42 s each on 16 vCPUs (AMD EPYC).", "Of these, the runs added for the analysis of the shells (methods run: r²SCAN) used 11 vCPU-minutes.", "Of these, the runs added for the analysis of the Fermi level (methods run: r²SCAN) used 11 vCPU-minutes.", "A calculation may also rest on runs that weren't added for it."]}}